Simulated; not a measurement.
{"material": "amorphous Si₆₆C₃₄ at 2.531 g/cm³", "family": "covalent amorphous films", "design": {"base": "Si", "second": "C", "second_percent": 34, "third": null, "third_percent": 0, "fourth": null, "fourth_percent": 0, "packing": 102}, "nominal_atomic_percent": {"C": 34.0, "Si": 66.0}, "method": "One cell of this glass, which learned potentials quenched from the melt and DFT then relaxed. One cell's values scatter about the glass's. Springs hindered gas molecules from forming while it was hot, and where there is Si they also hinder any O from bonding to C or H. The density is an input. So fast a quench leaves far more dangling bonds than a real film has, and the composition may really crystallise or unmix. VASP then calculated the cells in r²SCAN+rVV10 at one k-point, without spin. A learned potential proposes how the ions follow a strain or a field, and directions in which it slides are pinned. That can leave one cell's modulus a fifth too high. The moduli are Voigt's averages, an upper bound. Neighbours are counted within 0.4 Å of the sum of their covalent radii but not across four-membered rings, and their means are over the atoms other than hydrogen. The mean bond length averages each kind of bond's median, and leaves out bonds to hydrogen. The formation energy is from the elements' crystals and molecules, with no correction. The electrons' responses are plain r²SCAN's. The spectrum is of independent electrons on a finer mesh, with the empty bands raised by HSE06's shift. The index is at 633 nm, from ε∞ in a finite field, with that spectrum's dispersion.", "check_against_measurements": {"summary": "Against measurements on deposited films, at their measured densities, this method's mean error, and its root-mean-square error in a change, were: Young's modulus 15% high and 31% (9 cases, and 4 with no value); index 31% high and 76% (10 cases, and 7 with no value); dielectric constant κ 4% low and 23% (13 cases, and 1 with no value). Over amorphous materials of all sorts, they were 1% high and 2% for 50 bond lengths, and 1% high and 13% for 53 coordination numbers. The index did no better than predicting no change. No formation energy or thermal conductivity was compared.", "properties": {"Young's modulus": {"bar": "missed, with an error in a change of 31%, against a bar of 22% and 143% for predicting no change", "least_change_taken_as_resolved": "37%"}, "dielectric constant κ": {"bar": "missed, with an error in a change of 23%, against a bar of 15% and 40% for predicting no change", "least_change_taken_as_resolved": "27%"}, "mean bond length": {"bar": "missed, with an error in a change of 2.7% among films, against a bar of 2% and 22% for predicting no change", "least_change_taken_as_resolved": "4%"}, "mean coordination number": {"bar": "missed, with an error in a change of 13% (15% among films), against a bar of 10% and 69% for predicting no change", "least_change_taken_as_resolved": "17%"}}, "failed": {"refractive index": "an error in a change of 76%, against a bar of 3.5% and 18% for predicting no change"}}, "atoms_in_the_cell": {"C": 34, "Si": 66}, "density_g_per_cm3": 2.531, "youngs_modulus_gpa": 188.514, "mean_coordination": 3.94, "mean_bond_length_angstrom": 2.061, "formation_energy_ev_per_atom": 0.22, "pressure_gpa": -4.091, "bulk_modulus_gpa": 98.947, "shear_modulus_gpa": 79.712, "hse06_gap_between_levels_at_gamma_ev": 0.553, "failures": ["It gave no response to a field. Its ε∞ was very uneven or far too large, as a level in the gap can make it, and is left out."], "structure_from_the_learned_potential": {"cubic_cell_side_angstrom": 11.406, "positions_angstrom": {"C": [[4.567, 3.806, 9.438], [6.02, 4.381, 5.728], [7.442, 4.458, 10.727], [4.266, 5.799, 3.507], [1.626, 4.387, 9.082], [0.036, 6.165, 5.511], [1.31, 8.146, 4.164], [4.885, 8.669, 10.438], [11.307, 8.984, 1.177], [0.83, 0.638, 1.656], [7.2, 7.065, 4.638], [7.53, 3.23, 8.11], [9.292, 8.562, 5.77], [3.052, 6.58, 9.213], [10.649, 3.695, 7.179], [8.634, 5.935, 7.022], [5.422, 3.075, 0.879], [2.862, 4.765, 0.479], [8.47, 9.197, 2.632], [9.744, 4.387, 1.287], [5.604, 8.196, 2.2], [2.754, 7.615, 1.377], [9.057, 4.401, 4.496], [1.706, 8.968, 9.942], [9.966, 5.01, 9.502], [8.186, 7.463, 0.443], [5.924, 6.107, 8.357], [7.589, 2.458, 2.877], [5.278, 6.144, 11.354], [9.881, 6.88, 2.981], [11.369, 6.908, 8.228], [0.418, 6.386, 11.209], [7.104, 5.384, 2.259], [1.067, 5.299, 2.768]], "Si": [[3.969, 6.9, 5.057], [0.799, 9.903, 4.612], [2.958, 2.544, 4.353], [8.76, 7.945, 4.019], [3.336, 4.883, 8.393], [7.158, 8.812, 1.358], [2.515, 1.594, 2.056], [6.245, 11.36, 8.883], [0.73, 10.26, 2.233], [7.054, 2.691, 11.376], [7.713, 5.435, 5.438], [4.688, 8.981, 3.743], [1.973, 5.615, 10.454], [6.384, 4.373, 9.126], [4.968, 5.568, 6.772], [0.869, 3.595, 3.787], [5.682, 0.61, 6.557], [1.72, 7.203, 5.786], [10.262, 10.195, 5.861], [9.265, 4.098, 10.884], [2.796, 5.822, 2.112], [8.945, 5.262, 2.745], [10.208, 7.027, 6.645], [1.193, 8.03, 0.284], [4.541, 4.385, 11.289], [6.969, 0.911, 1.941], [9.704, 8.162, 1.599], [4.373, 0.42, 10.234], [0.431, 10.338, 9.81], [7.345, 8.433, 6.074], [8.35, 2.613, 4.587], [0.118, 4.924, 1.14], [7.655, 1.723, 9.351], [1.735, 3.273, 0.575], [4.527, 7.71, 0.735], [11.036, 1.673, 2.758], [9.051, 4.376, 7.962], [6.617, 9.571, 10.427], [2.121, 10.734, 6.55], [9.85, 1.85, 10.199], [0.172, 6.691, 3.728], [0.312, 0.746, 11.211], [8.018, 10.821, 3.35], [4.826, 6.934, 9.686], [2.509, 8.835, 2.829], [10.474, 6.77, 9.86], [0.061, 4.957, 8.376], [6.829, 2.758, 6.392], [6.28, 3.693, 2.451], [7.089, 5.898, 0.457], [11.079, 2.06, 8.154], [6.29, 10.304, 4.989], [4.82, 4.1, 4.178], [8.422, 8.011, 10.032], [0.072, 11.182, 7.637], [3.427, 1.301, 6.496], [9.688, 0.642, 4.46], [3.697, 2.158, 8.896], [6.028, 6.629, 3.172], [1.703, 7.689, 8.36], [10.797, 4.376, 5.417], [9.075, 2.591, 1.659], [7.484, 7.054, 8.028], [1.53, 2.576, 9.549], [4.734, 1.316, 1.072], [3.446, 9.714, 9.846]]}}, "structure_relaxed_by_dft": {"cubic_cell_side_angstrom": 11.406, "positions_angstrom": {"C": [[4.554, 3.807, 9.434], [6.016, 4.378, 5.72], [7.422, 4.408, 10.769], [4.272, 5.794, 3.503], [1.642, 4.383, 9.062], [0.051, 6.183, 5.511], [1.325, 8.153, 4.16], [4.899, 8.684, 10.404], [11.345, 8.96, 1.231], [0.851, 0.64, 1.661], [7.195, 7.071, 4.63], [7.528, 3.225, 8.101], [9.283, 8.561, 5.774], [3.062, 6.592, 9.201], [10.641, 3.687, 7.183], [8.628, 5.933, 7.009], [5.365, 3.085, 0.88], [2.851, 4.787, 0.474], [8.489, 9.201, 2.642], [9.742, 4.382, 1.293], [5.604, 8.211, 2.2], [2.771, 7.607, 1.374], [9.062, 4.409, 4.493], [1.666, 8.949, 9.934], [9.952, 4.988, 9.511], [8.166, 7.461, 0.424], [5.936, 6.096, 8.361], [7.653, 2.482, 2.831], [5.279, 6.144, 11.347], [9.876, 6.874, 2.977], [11.354, 6.886, 8.221], [0.409, 6.363, 11.209], [7.095, 5.392, 2.263], [1.071, 5.305, 2.775]], "Si": [[3.977, 6.919, 5.062], [0.792, 9.906, 4.632], [2.968, 2.562, 4.37], [8.764, 7.938, 4.014], [3.338, 4.902, 8.381], [7.173, 8.809, 1.375], [2.537, 1.596, 2.048], [6.226, 11.34, 8.818], [0.772, 10.251, 2.26], [6.896, 2.662, 11.304], [7.71, 5.438, 5.427], [4.681, 8.988, 3.743], [1.976, 5.629, 10.433], [6.369, 4.36, 9.116], [4.971, 5.571, 6.771], [0.891, 3.626, 3.822], [5.654, 0.627, 6.528], [1.74, 7.214, 5.781], [10.274, 10.181, 5.894], [9.246, 4.089, 10.891], [2.806, 5.826, 2.113], [8.936, 5.274, 2.749], [10.207, 7.02, 6.647], [1.196, 8.005, 0.307], [4.513, 4.405, 11.283], [7.075, 0.959, 1.836], [9.734, 8.173, 1.616], [4.362, 0.413, 10.194], [0.284, 10.249, 9.875], [7.342, 8.432, 6.05], [8.36, 2.615, 4.581], [0.136, 4.916, 1.141], [7.635, 1.694, 9.311], [1.747, 3.276, 0.562], [4.532, 7.714, 0.726], [11.121, 1.659, 2.827], [9.045, 4.374, 7.952], [6.65, 9.584, 10.406], [2.107, 10.757, 6.643], [9.788, 1.814, 10.244], [0.174, 6.708, 3.724], [0.3, 0.685, 11.204], [8.068, 10.849, 3.31], [4.84, 6.94, 9.688], [2.518, 8.833, 2.809], [10.482, 6.744, 9.861], [0.065, 4.945, 8.373], [6.814, 2.756, 6.377], [6.293, 3.697, 2.445], [7.073, 5.899, 0.463], [11.057, 2.076, 8.215], [6.295, 10.332, 4.955], [4.835, 4.091, 4.173], [8.456, 8.025, 10.029], [0.021, 11.184, 7.704], [3.398, 1.327, 6.528], [9.734, 0.654, 4.482], [3.648, 2.17, 8.941], [6.029, 6.635, 3.166], [1.692, 7.691, 8.347], [10.789, 4.393, 5.422], [9.232, 2.609, 1.748], [7.481, 7.064, 8.024], [1.502, 2.562, 9.617], [4.719, 1.298, 1.035], [3.418, 9.718, 9.761]]}}, "run_times": ["melt and quenches on learned NEPs in LAMMPS, and an anneal on PET-MAD-S 1.6, 6 runs (100 atoms): 3,334 to 4,359 s each on 4 vCPUs (AMD EPYC, Intel Xeon).", "r²SCAN+rVV10 relaxation in VASP, 6 runs (100 atoms): 315 to 835 s each on 16 vCPUs (AMD EPYC, Intel Xeon).", "r²SCAN response to a field in VASP, 4 runs (100 atoms): 899 to 2,763 s each on 16 vCPUs (AMD EPYC, Intel Xeon).", "r²SCAN+rVV10 force constants in VASP, 4 runs (100 atoms): 303 to 672 s each on 16 vCPUs (AMD EPYC, Intel Xeon).", "r²SCAN+rVV10 elastic constants in VASP, 6 runs (100 atoms): 518 to 1,194 s each on 16 vCPUs (AMD EPYC, Intel Xeon).", "HSE06 levels in VASP, 4 runs (100 atoms): 69 to 124 s each on 16 vCPUs (AMD EPYC, Intel Xeon).", "r²SCAN optical spectrum in VASP, 4 runs (100 atoms): 257 to 617 s each on 16 vCPUs (AMD EPYC, Intel Xeon)."]}